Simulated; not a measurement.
{"what": "Modifying a surface, as before an etch: added S, on bare Al(111)", "coverage": "1 S atom in the cell, which is 1.2 per nm², or 1/12 for each (1×1) cell of the unreconstructed face", "series": "The coverage changes, through 1, 3, 4, 6, 9 and 12 in the cell.", "method": "Plane-wave PAW DFT in our DFT code, with a smooth cutoff centred on 570 eV, a shifted 4×4 mesh, a dipole correction, and Gaussian smearing of 0.2 eV, extrapolated to zero. Slabs and gases were relaxed in r²SCAN+rVV10. RPBE and rev-vdW-DF2 are single points on the r²SCAN+rVV10 structures and lattice, and of those only rev-vdW-DF2 has dispersion. The cell keeps the untreated lattice, so a modified layer can be strained. Energies have no zero-point, thermal or spin–orbit terms, and none is a barrier. Each slab's energy had a search for lower electronic states, spin-polarised ones included. Each gas is the lowest of a few shapes, in each functional's own lowest spin, which needn't be the measured ground state.", "starting_surface": "Al₆₀, over 82.7 Å². The slab was cut from the bulk crystal, with 5 atomic layers. The lowest 2 are held at the bulk's places.", "search": "Basin hopping with short anneals, on the learned potentials PET-MAD-XS and PET-MAD-S (1.6), which have no spin, tried 7,045 structures, with the added atoms on the surface, in its bonds and beneath it. The lowest structures with other added elements were also tried here, first on a learned potential. The surface's own atoms could move, but none was added or lost. A structure didn't count if a molecule had come off, if two like added atoms had bonded, if one lay among the held atoms, or if it stood over 6 Å above the starting top. DFT calculated 3 of them and relaxed 2, with PET-MAD-S choosing the optimiser's steps. DFT ranked them without spin, apart from the few that had a search for lower states. The lowest in this cell needn't be the real surface's form, nor one that it can reach.", "known_errors": "This kind's check against measurements passed for structures, and missed for energies and levels. In r²SCAN+rVV10, 25 bond lengths of adatoms on metals, Si and Ge were off by a mean 1.3% (0.03 Å), and the commonest site was right in all 30 layers, though for I on Ni(100) the lowest structure was a rebuilt one, and not the measured overlayer. It overbound H, O, Cl and I on metals by a mean 12% of the bond to the free atom (0.41 eV in 14 cases, against a mark of 8%), and by 28% in the four with a halogen. On those 14, rev-vdW-DF2 erred by 12% and RPBE by 5%. They take the lowest calculated coverage, which can be below the measured one. In r²SCAN+rVV10, eight changes of a work function, ionisation energy or electron affinity were off by a mean 38% (0.51 eV, against a mark of 25%), and 11 of 12 measured signs were right. The largest error was 87% (2.6 eV), for O on diamond, where the search found a rebuilt layer that the real surface needn't have. Against nine measured enthalpies of reactions among main-group gases, the bare electronic energies were off by a mean 2% (0.16 eV) in r²SCAN+rVV10, 8% in RPBE, 5% in rev-vdW-DF2 and 2% in HSE06. Against four of tungsten's fluorides, which also lack spin–orbit coupling, r²SCAN+rVV10 overbound by a mean 7% (0.9 eV). Removal energies haven't been checked against measurements, and aren't etch rates. They can jump by several eV between coverages, with how well the hole heals. Of about 1,600 whose remaining atoms another calculation also reached, a fifth were over 10% lower with the rest in its lowest known form. RPBE's removal energies can be far below the others'. In one test each on Si, TiN and HfO₂, relaxing the slabs in RPBE at its own volume raised them by 1, 5 and 19% (up to 0.65 eV), which closed under a fifth of that difference. A second search, twice as hard and from another seed, ended over 0.05 eV a cell above or below the first in 3 of 78 plain overlayers, and in 33 of 76 rebuilt layers. Those 33 differed by a median 3% of the mean reaction energy (0.04 eV), and four by over 10%. On the same structures and one k-point, VASP differed from our DFT code by a mean 0.7% in both 173 reaction energies (0.01 eV) and 100 removal energies (0.03 eV).", "lowest_structure_in_r²SCAN+rVV10": "The added atoms lie on the surface, and break none of its back bonds.", "reaction_energies_eV (negative is downhill)": [{"reaction": "1/2 S₂(g) → S(surface)", "mean_from_the_starting_surface": {"r²SCAN+rVV10": -2.76, "RPBE": -2.2, "rev-vdW-DF2": -2.6}, "methods_on_its_sign": "they agree"}, {"reaction": "S(g) → S(surface)", "mean_from_the_starting_surface": {"r²SCAN+rVV10": -5.18, "RPBE": -4.55, "rev-vdW-DF2": -5.06}, "methods_on_its_sign": "they agree"}, {"reaction": "H₂S(g) → S(surface) + H₂(g)", "mean_from_the_starting_surface": {"r²SCAN+rVV10": -1.94, "RPBE": -1.44, "rev-vdW-DF2": -1.84}, "methods_on_its_sign": "they agree"}], "taking_off_an_atom": {"about": "The energy to take one atom of the surface into the gas, alone or with ligands from within 5 Å. PET-MAD-S ranked up to 12 unlike atoms that have enough within that reach, mostly with only their own and the nearest others, and DFT relaxed what the easiest of those left behind. That had no further search, so each value is an upper bound on its reaction's energy in this cell. A lone atom was taken from a modified site. Bonds and moves are net changes, since a like atom can drop into the hole. Only these products were tried.", "from_this_surface": [{"leaves_as": "Al(g)", "its_unpaired_electrons_in_r²SCAN+rVV10": 1, "energy_eV": {"r²SCAN+rVV10": 4.48, "RPBE": 3.8, "rev-vdW-DF2": 3.96}, "methods_on_the_sign": "they agree", "bonds_cut": {"Al–Al": 7, "Al–S": 1}, "net_bonds_gained_by_the_rest": {"Al–S": 1}, "atoms_tried": 1, "largest_move_of_the_rest_Å": 1.33}], "from_the_starting_surface": [{"leaves_as": "Al(g)", "its_unpaired_electrons_in_r²SCAN+rVV10": 1, "energy_eV": {"r²SCAN+rVV10": 4.39, "RPBE": 3.73, "rev-vdW-DF2": 3.83}, "methods_on_the_sign": "they agree", "bonds_cut": {"Al–Al": 9}, "atoms_tried": 1, "largest_move_of_the_rest_Å": 0.04}]}, "the_modified_layer": {"about": "All in r²SCAN+rVV10, as means over each group. For the surface's own atoms, two numbers are the values before and after the modification. Bonds are judged by distance. A back bond joins two of the starting surface's atoms, other than H and terminal groups, and counts as broken once it's 25% longer or another atom has gone into it. ICOHP (more negative for a stronger covalent bond, and not a bond energy) and the bond order ICOBI come from our DFT code's own, still provisional projection, and compare only between bonds of the same elements. Bader's charges are left out where their basins are in doubt. Löwdin's depend on the projection, and show only trends.", "added_atoms": [{"atoms": "1 S, bonded to 3 Al, in an fcc hollow", "height_over_those_Å": 1.56, "Bader_charge_e": -1.65, "Löwdin_charge_e": -0.25, "S–Al": {"length_Å": 2.336, "ICOHP_eV": -4.36, "ICOBI": 0.63}}], "lowest_and_highest_added_atom_over_the_starting_top_Å": [1.59, 1.59], "mean_distance_to_the_nearest_like_added_atom_Å": {"S": 9.77}, "the_surface's_atoms": [{"atoms": "3 Al, bonded to 1 S of the added atoms", "rise_Å": 0.04, "Bader_charge_e": [0.01, 0.57], "change_of_Löwdin_charge_e": 0.13, "back_bonds_an_atom": {"before": 9.0, "kept": 9.0}, "kept_back_bonds": {"to": "Al", "length_Å": [2.833, 2.871], "ICOHP_eV": [-1.97, -1.7], "ICOBI": [0.305, 0.25]}}], "broken_back_bonds_in_the_cell": 0}, "levels_eV": {"work_function_before_and_after": {"r²SCAN+rVV10": [4.19, 4.32], "RPBE": [4.02, 4.15], "rev-vdW-DF2": [4.24, 4.38]}, "its_change": {"r²SCAN+rVV10": 0.13, "RPBE": 0.13, "rev-vdW-DF2": 0.14}}, "other_structures": {"others_that_r²SCAN+rVV10_relaxed_to_within_0.01_to_0.2_eV_a_cell": 0, "some_with_other_sites_or_bonds (which needn't be the next lowest)": [{"r²SCAN+rVV10_energy_above_this_one_eV_a_cell": 0.43, "added_atoms": "1 S bonded to 3 Al. Broken bonds of the surface's own: 20. New ones: 20."}]}, "structure": {"about": "Relaxed in r²SCAN+rVV10, in Cartesian Å, and without its 36 deepest atoms.", "cell": [[9.77, 0.0, 0.0], [-4.885, 8.461, 0.0], [0.0, 0.0, 29.0]], "added": ["S 7.32 1.40 12.89"], "others": ["Al -0.70 1.41 11.34", "Al 6.46 2.92 11.34", "Al 1.57 8.36 11.33", "Al 1.63 2.83 11.28", "Al 4.05 4.22 11.28", "Al -3.25 5.65 11.28", "Al -3.26 8.44 11.28", "Al 1.64 5.63 11.28", "Al -0.83 7.05 11.28", "Al 4.01 1.41 11.24", "Al -0.79 4.28 11.24", "Al 4.09 7.00 11.24", "Al 8.13 2.81 9.01", "Al 5.71 1.41 9.01", "Al 8.13 0.01 9.01", "Al -4.07 7.05 8.93", "Al 3.25 2.82 8.93", "Al -1.63 8.45 8.92", "Al 3.24 5.63 8.92", "Al -1.63 5.64 8.92", "Al 0.82 4.23 8.92", "Al 5.69 4.23 8.92", "Al 0.82 1.41 8.92", "Al 0.81 7.04 8.91"]}, "run_times": ["r²SCAN+rVV10 relaxation of the starting surface in our DFT code, with other functionals' single points (60 atoms): 284 s on 16 vCPUs (AMD EPYC).", "r²SCAN+rVV10 relaxations of a gas in our DFT code, with other functionals' single points, 5 runs (1 to 3 atoms): 29 to 1,029 s each on 8 vCPUs (AMD EPYC).", "relaxations with the treatment undone, on the learned potential PET-MAD-S (1.6): 41 s on 32 vCPUs (Intel Xeon).", "r²SCAN+rVV10 relaxations of the surfaces that products leave behind, in our DFT code, with other functionals' single points, 2 runs (59 to 60 atoms): 225 to 473 s each on 32 vCPUs (AMD EPYC 9755, Intel Xeon).", "basin hopping on the learned potentials PET-MAD-XS and PET-MAD-S (1.6), 2 runs (61 atoms): 553 to 608 s each on 16 vCPUs (AMD EPYC).", "r²SCAN+rVV10 relaxations of a coverage's candidates in our DFT code, with other functionals' single points (61 atoms): 377 s on 32 vCPUs (AMD EPYC).", "relaxations with a learned potential, and not DFT (61 atoms): 1 s on one shared H100."]}